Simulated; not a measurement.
{"formula": "Ca4RhSn", "space_group": "C2/c", "property": "Bader charges", "method": {"name": "r²SCAN, with Bader's analysis of the density", "program": "our DFT code", "known_error": "In our tests on over 100 crystals, our DFT code's and VASP's mean charges of an element differed by 0.01 e in the median, and by about 0.3 e at most, in perchlorates, where our DFT code's match a calculation with all the electrons."}, "notes": ["A Bader charge is not an oxidation state: in a salt it's usually smaller, and in an alloy it also counts how the atoms share the space.", "Our own script averages the atoms' charges, and gives any maximum of the density on a bond between two like atoms of a non-metal or metalloid to those atoms.", "The values leave out spin–orbit coupling."], "caution": "Some of these results are doubtful; see the notes after them.", "structure": {"cell": {"a": 9.239, "b": 13.961, "c": 6.262, "beta": 116.82}, "sites": [["Ca", "8f", 0.1151, 0.1684, 0.0728], ["Ca", "8f", 0.2146, 0.4373, 0.3147], ["Rh", "4e", 0, 0.0025, 0.25], ["Sn", "4e", 0, 0.6357, 0.25]], "relaxed_in": "r²SCAN", "starting_structure": "a calculated one from the Alexandria database"}, "values": {"mean_charges_e": null}, "ground_state": {"method": "r²SCAN", "program": "our DFT code", "energy_above_hull_meV_per_atom": 38, "magnetic_order": "ferromagnetic", "kind_of_order_is_decided_in_this_method": false}, "notes_on_the_results": {"notes": ["A run for this analysis departs from the ground state's: a moment differs by 0.30 μB. So one of the two isn't converged, or they are in different states. For that reason its figures, which follow, don't count as the crystal's values.", "Bader charges, in e, as each element's mean: Ca +1.23, Rh −2.29 and Sn −2.63.", "The atoms' regions have mean volumes, in Å³, of: Ca 18.2, Rh 41.6 and Sn 65.8.", "The remaining notes are on the crystal's structure and ground state.", "The magnetic order is undecided, since a rougher run with opposed spins, which are slight within the atomic spheres, ended near or below parallel spins and wasn't followed up. DFT often gives a metal weak moments that the real one lacks, so this one's may not be real."]}, "run_times": {"this_property": ["Our DFT code, r²SCAN single point with Bader charges (12 atoms, 288 k-points, spin-polarised): 1.8 min on 16 vCPUs (AMD EPYC)."]}}